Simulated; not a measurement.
{"formula": "Ba2Cu3RhF12", "space_group": "R-3m", "property": "relaxed structure and formation energy", "method": {"name": "r²SCAN+U (U = 3 eV on Cu)", "program": "dft", "known_error": "On oxides, oxysalts and halides of mono- and divalent Cu in our tests, each left out of the fit of its elements' energies, it missed measured formation enthalpies by 0.02 eV per atom on average. Its competing phases and elements may have used any of our builds. Put on one zero, their energies agreed within 0.13 meV per atom in nine of ten, but about one magnetic run in fifty ended in another state."}, "notes": ["The hull is built from a list of measured and predicted phases of these elements, in the same method. Most of those were relaxed by a learned potential and then loosely by DFT, which in a few left the potential's cell as it was.", "The energies of the metals with a U, and of O₂, F₂ and Cl₂, each have a shift that is fitted to measured formation enthalpies.", "The states at the Fermi level are averaged over about 0.1 eV.", "A label such as F1 counts that element's sites, in the structure's order.", "The formation energy is relative to bcc Ba, Cu's fitted energy, fcc Rh and F₂'s fitted energy.", "Our list of phases has no other structure of this formula, so none was compared.", "r²SCAN+U can choose the wrong magnetic order, or give one to a crystal that really has none."], "caution": "Some of these results are doubtful; see the notes after them.", "values": {"formation_energy_eV_per_atom": -2.515, "energy_above_hull_meV_per_atom": 135, "band_gap_eV": 0.0, "states_at_fermi_level_per_eV_per_atom": 0.46, "unenhanced_sommerfeld_coefficient_mJ_per_K2_per_mol_of_atoms": 1.09, "density_g_per_cm3": 5.05, "volume_Å3_per_atom": 14.54, "magnetic_order": "ferromagnetic", "kind_of_order_is_decided_in_this_method": false, "net_moment_μB_per_formula_unit": 2.0, "dimensions_of_bonding": 3, "is_polar": false, "nearest_neighbours_Å": {"Cu–F": 1.93, "Rh–F": 1.97, "Ba–F": 2.74}, "neighbours": {"Ba": "12 F (3 at 2.74, 3 at 2.91 and 6 at 2.94 Å) [BaF₁₂ cuboctahedron]", "Cu": "4 F at 1.93 Å and 4 Cu at 2.92 Å [CuF₄ square]", "Rh": "6 F at 1.97 Å [RhF₆ octahedron, angles 85 to 95°]", "F1": "2 Cu at 1.93 Å (99° apart) and 1 Ba at 2.74 Å", "F2": "1 Rh at 1.97 Å and 3 Ba (1 at 2.91 and 2 at 2.94 Å)"}, "shortest_distances_of_other_pairs_Å": {"Ba–Rh": 3.63}, "lowest_mixture_of_other_formulas": [{"formula": "Ba2Cu5F14", "space_group": "C2/c", "share_of_atoms": 0.486, "formation_energy_eV_per_atom": -2.567, "structure_is_from": "the Materials Project"}, {"formula": "BaRhF5", "space_group": "P2_12_12_1", "share_of_atoms": 0.259, "formation_energy_eV_per_atom": -2.925, "structure_is_by_analogy": true}, {"formula": "Ba6Cu11F34", "space_group": "P-1", "share_of_atoms": 0.236, "formation_energy_eV_per_atom": -2.725, "structure_is_from": "the Materials Project"}, {"formula": "Rh", "share_of_atoms": 0.018}], "energy_above_that_mixture_meV_per_atom": 135}, "structure": {"cell": {"a": 5.849, "c": 26.5}, "sites": [["Ba", "6c", 0, 0, 0.3835], ["Cu", "9d", 0.5, 0, 0.5], ["Rh", "3a", 0, 0, 0], ["F", "18h", 0.1578, 0.8422, 0.2045], ["F", "18h", 0.1658, 0.8342, 0.9608]], "relaxed_in": "r²SCAN+U (U = 3 eV on Cu)", "before_relaxation": {"source": "a calculated one from the Alexandria database", "space_group": "R-3m", "cell": {"a": 6.121, "c": 25.053}, "sites": [["Ba", "6c", 0, 0, 0.3824], ["Cu", "9d", 0.5, 0, 0.5], ["Rh", "3a", 0, 0, 0], ["F", "18h", 0.1543, 0.8457, 0.2041], ["F", "18h", 0.1639, 0.8361, 0.9597]]}}, "notes_on_the_results": {"notes": ["DFT reaches this structure both by itself and after a learned potential has taken the relaxation's first steps. No distortion of lower symmetry was looked for, except any that an order of spins or orbitals brings, so the crystal may be unstable against one.", "Through its 12 F, Ba shares faces with 3 Ba and 3 Rh, and corners with 6 Ba and 6 Cu. Through its 4 F, Cu shares corners with 4 Ba and 4 Cu (Cu–F–Cu 99°). Through its 6 F, Rh shares faces with 6 Ba.", "The magnetic order is undecided, since the lowest states are too close to rank with confidence.", "Occupations of the d shells' natural orbitals, out of 1 for each spin, with U = 3 eV on Cu: Cu, majority 1.00 × 3, 0.99, 0.97 and minority 1.00 × 3, 0.96, 0.50.", "The electrons with a U may settle in several states, and this is the lowest that a search found in this cell.", "Any gap is under 0.05 eV. Its Fermi level lies less than 0.1 eV above a gap of about 0.8 eV, with 1 electron between them for every 18 atoms, and about 0.4 eV below a gap of about 1.5 eV, with 2 holes between them for every 18 atoms.", "The crystal comes out as a metal with its U, which suits insulators: a U favours moments, and an order of charges or orbitals that would open a gap can be missed."]}, "run_times": {"relaxation_and_ground_state": ["The learned potential PET-MAD, first guess at the structure, which DFT may not use (18 atoms): 20 s on 4 vCPUs (AMD EPYC).", "r²SCAN+U single point, 9 runs (18 atoms): from 9 s (25 k-points, spin-polarised, light settings) to 18 s (128 k-points, spin-polarised, light settings) on 4 vCPUs (AMD EPYC), summing to 1.9 min.", "r²SCAN+U single point, 9 runs (spin-polarised): from 15 s (18 atoms, 108 k-points, light settings) to 1.7 min (72 atoms, 64 k-points, light settings) on 16 vCPUs (AMD EPYC), summing to 5.9 min.", "r²SCAN+U search for the lowest filling of the orbitals, 3 runs (18 atoms, 16 k-points, spin-polarised, light settings): 14 to 78 s each on 4 vCPUs (AMD EPYC), summing to 2.8 min.", "r²SCAN+U relaxation, 2 runs (18 atoms, spin-polarised): 18 s (108 k-points, 6 steps) and 23 s (196 k-points, 5 steps) on 16 vCPUs (AMD EPYC).", "r²SCAN+U single point with band energies, 2 runs (18 atoms, 392 k-points, spin-polarised): 19 s (bands at 8 k-points) and 41 s (bands at 98 k-points) on 16 vCPUs (AMD EPYC).", "Together these used 2.4 vCPU-hours."]}}